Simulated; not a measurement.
{"formula": "LiMnPO4", "space_group": "Pnma", "property": "the electronic and static permittivities, Born charges and optical vibrations at Γ", "method": {"name": "the dielectric response, starting from the crystal as relaxed in PBEsol", "program": "our DFT code", "run_in": "PBEsol", "as_run": ["Our DFT code calculated the response to a field and the vibrations at Γ by perturbation theory in PBEsol, for the relaxed crystal, in its magnetic order."], "by_quantity": ["birefringence: PBEsol, of the electrons alone, at long wavelengths; in size", "refractive index: PBEsol, of the electrons alone, at long wavelengths"], "in_general": "Perturbation theory gives the electronic permittivity and, except in most magnets, the Born charges. Where it can't take the ground state's functional, another stands in. Harmonic vibrations give the ions' part. Against measurements, r²SCAN's electronic permittivity was typically 5% off (HSE06's 2%), at worst 31% high or 66% low, and the top frequency 3%. Across 120 crystals, r²SCAN's static permittivity was typically 4% off below 20, and 21% above. Our DFT code gives the electrons' response and force constants. A repeat uses VASP. Our own scripts take slopes where runs give only forces or Berry phases, impose symmetry and sum rules, find the modes, and apply Gonze and Lee's formulas."}, "notes": ["Our DFT code calculated the response to a field and the vibrations at Γ by perturbation theory in PBEsol, for the relaxed crystal, in its magnetic order."], "structure": {"cell": {"a": 10.372, "b": 6.063, "c": 4.721}, "sites": [["Li", "4a", 0, 0, 0], ["Mn", "4c", 0.2191, 0.25, 0.4772], ["P", "4c", 0.4072, 0.25, 0.9149], ["O", "4c", 0.0453, 0.25, 0.7115], ["O", "4c", 0.4049, 0.25, 0.2395], ["O", "8d", 0.1638, 0.5466, 0.2819]], "relaxed_in": "PBEsol", "starting_structure": "a measured one from the Crystallography Open Database"}, "values": {"electronic_permittivity": 3.41, "static_permittivity": 10.3, "refractive_index": 1.845, "birefringence": 0.057, "lowest_optical_vibration_at_Γ_in_cm⁻¹": 82, "highest_vibration_at_Γ_without_the_longitudinal_shift_in_cm⁻¹": 1094, "highest_vibration_at_Γ_with_the_longitudinal_shift_in_cm⁻¹": 1128}, "notes_on_the_results": {"notes": ["Electronic permittivity ε∞, with the ions held: 3.40 along a, 3.52 along b and 3.30 along c, with a mean of 3.41. Well below the gap and above the vibrations, the mean gives a refractive index of 1.845, and the birefringence is 0.057.", "Born charges in e, as means over directions: Li +1.13 (principal values +0.84, +1.18 and +1.37), Mn +2.49 (principal values +2.16, +2.65 and +2.65), P +3.36, O1 −1.74 (principal values −2.59, −1.39 and −1.25), O2 −1.67 (principal values −2.47, −1.37 and −1.17), O3 −1.78 (principal values −2.51, −1.71 and −1.14).", "Static permittivity, with the ions free and the cell held: 11.2 along a, 10.5 along b and 9.17 along c, with a mean of 10.3. Of the 6.89 that the ions add to the mean, 1.68 comes from the vibration at 220 cm⁻¹ (kinetic energy 34% Li, 30% Mn and 27% O), 1.21 from that at 158 cm⁻¹ (58% Li, 26% O and 12% Mn) and 0.58 from that at 327 cm⁻¹ (48% Li and 43% O). The lowest vibration that adds 0.1 or more is at 123 cm⁻¹ (52% O, 26% P and 15% Li), and adds 0.28. The polar vibrations' mean frequency, weighted by what each adds and taken over inverse squares, is 214 cm⁻¹.", "Optical vibrations at Γ, without the longitudinal shift, run from 82 to 1094 cm⁻¹, and number 81. The lowest one's kinetic energy is 41% O, 26% Mn and 24% P, and the highest one's 56% O and 43% P. With the field that a long polar wave brings, the highest frequency in any direction is 1128 cm⁻¹."]}, "run_times": {"this_calculation": ["Our DFT code, PBEsol DFPT Γ-point phonons, permittivity and Born charges with their ground state (28 atoms, 48 k-points, 192-point k-mesh for the field's response in a reduced basis, spin-polarised): 14 min on 16 vCPUs (Intel Xeon)."]}}